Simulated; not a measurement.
{"formula": "Pb2Pa2S7", "space_group": "Imm2", "property": "electric field gradients and quadrupole couplings", "method": {"name": "r²SCAN", "program": "dft", "known_error": "In our tests on 74 crystals, 83 quadrupole couplings of various elements lay typically 10% from the measured ones, and within 25% four times in five, though small ones can be far off."}, "notes": ["The gradients are for atoms at rest. Vzz is the tensor's principal value of largest size. A coupling is the size of eQVzz/h, for the isotope's tabulated quadrupole moment Q (Stone, IAEA, INDC(NDS)-0833, 2021). A site's number counts its element's sites in the structure's order.", "Spin–orbit coupling is left out, which can move the gradients at and beside Pb and Pa. In our tests it moved some heavy elements' by next to nothing, and Bi's in Bi₂Se₃ by over half.", "We haven't compared a gradient at Pb1 and Pb2 with measurement, so the known error doesn't cover it.", "The remaining notes are on the crystal's structure and ground state.", "Few compounds of Pa have been made, so a missing competing phase is likelier than usual.", "Without spin–orbit coupling, the gap in r²SCAN of a compound of Pb, Bi or Po can be far wider than the real one, as it is in PbTe and Bi₂Te₃.", "With spin–orbit coupling a gap in r²SCAN is usually too narrow, so it needn't be nearer the real one than the gap without."], "caution": "Some of these results are doubtful; see the notes after them.", "values": {"sites": {"Pb1": {"Vzz_1e21_V_per_m2": -36.6, "asymmetry": 0.3}, "Pb2": {"Vzz_1e21_V_per_m2": 20.0, "asymmetry": 0.83}, "Pa": {"Vzz_1e21_V_per_m2": null}, "S1": {"Vzz_1e21_V_per_m2": 6.36, "asymmetry": 0.66, "Vzz_axis": "along c (towards a neighbouring Pb)", "isotope": "33S", "quadrupole_coupling_size_MHz": 10.7, "highest_NQR_line_MHz": 5.71}, "S2": {"Vzz_1e21_V_per_m2": -1.69, "asymmetry": 0.85, "Vzz_axis": "at 79° to its shortest bond (to Pa)", "isotope": "33S", "quadrupole_coupling_size_MHz": 2.84, "highest_NQR_line_MHz": 1.58}, "S3": {"Vzz_1e21_V_per_m2": 2.11, "asymmetry": 0.47, "Vzz_axis": "at 46° to its shortest bond (to Pa)", "isotope": "33S", "quadrupole_coupling_size_MHz": 3.53, "highest_NQR_line_MHz": 1.83}, "S4": {"Vzz_1e21_V_per_m2": 2.46, "asymmetry": 0.78, "Vzz_axis": "at 51° to its shortest bond (to Pa)", "isotope": "33S", "quadrupole_coupling_size_MHz": 4.13, "highest_NQR_line_MHz": 2.27}}}, "structure": {"cell": {"a": 3.9, "b": 15.024, "c": 8.713}, "sites": [["Pb", "2a", 0, 0, 0], ["Pb", "2b", 0, 0.5, 0.0144], ["Pa", "4d", 0, 0.243, 0.24], ["S", "2a", 0, 0, 0.3032], ["S", "4d", 0, 0.1345, 0.7268], ["S", "4d", 0, 0.3161, 0.9327], ["S", "4d", 0, 0.344, 0.5549]], "relaxed_in": "r²SCAN", "starting_structure": "a calculated one from the Alexandria database"}, "ground_state": {"method": "r²SCAN", "program": "dft", "energy_above_hull_meV_per_atom": 26, "magnetic_order": "none"}, "notes_on_the_results": {"notes": ["In 10²¹ V/m², Vzz comes out as −36.5 (asymmetry 0.64) at Pa. That isn't given as a value, since the f shell may be partly filled, and this calculation can't be relied on for which of its orbitals are filled.", "By Löwdin's projections, S1's p orbital along the axis of Vzz holds 1.42 electrons, and the two across it 1.62 each on average; S3's p orbital along the axis of Vzz holds 1.43 electrons, and the two across it 1.50 each on average; S4's p orbital along the axis of Vzz holds 1.47 electrons, and the two across it 1.52 each on average. These counts move charge from anions to cations, so they compare only between sites with like neighbours, and to about 0.03 electron. In our tests such counts followed large changes of a gradient, but not always those of about 10%.", "Where the asymmetry is near 1, Vzz's sign and axis say little."]}, "run_times": {"this_property": ["r²SCAN single point with electric field gradients (11 atoms, 192 k-points): 84 s on 4 vCPUs (Intel Xeon).", "r²SCAN single point (11 atoms, 192 k-points): 75 s on 4 vCPUs (Intel Xeon).", "Together these used 11 vCPU-minutes."]}}